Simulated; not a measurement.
{"material": "amorphous Ge₃₈Te₆₂", "family": "infrared chalcogenide glasses", "design": {"base": "Te", "second": "Ge", "second_percent": 38, "third": null, "third_percent": 0, "fourth": null, "fourth_percent": 0}, "nominal_atomic_percent": {"Ge": 38.0, "Te": 62.0}, "method": "One cell of this glass, which learned potentials quenched from the melt and DFT then relaxed. One cell's values scatter about the glass's. The melts were cooled under a load, which was chosen to bring six trial glasses near their measured densities. So fast a quench leaves more disorder than a real glass has, and the composition may really crystallise or unmix. VASP then calculated the cells in r²SCAN+rVV10 at one k-point, without spin. A cell counts as relaxed if no force is over 0.15 eV/Å. A learned potential proposes how the ions follow a strain or a field, and directions in which it slides are pinned. That can leave one cell's modulus a fifth too high. The moduli are Voigt's averages, an upper bound. Neighbours are counted within 0.4 Å of the sum of their covalent radii but not across four-membered rings, and their means are over the atoms. The mean bond length averages each kind of bond's median. The formation energy is from the elements' crystals and molecules, whose runs had their own cutoff and k-meshes, with no correction. The electrons' responses are plain r²SCAN's. The spectrum is of independent electrons on a finer mesh, with the empty bands raised by HSE06's shift. Tauc's line is fitted where α is 100,000 to 400,000 per cm. The index is at 1550 nm, from that spectrum alone. The index leaves out the defects' absorption, below the Tauc gap or under 0.25 eV in r²SCAN. A nearly gapless cell's index can be a fifth from the others'.", "check_against_measurements": {"summary": "Against measurements on chalcogenide films and glasses, this method's mean error, and its root-mean-square error in a change, were: density 3% low and 4% (32 cases, and 1 with no value); Young's modulus 14% low and 20% (32 cases); index 7% high and 11% (18 cases); dielectric constant κ 4% high and 24% (8 cases, and 2 with no value); Tauc gap 22% low and 29% (27 cases). Over amorphous materials of all sorts, they were 1% high and 2% for 50 bond lengths, and 1% high and 13% for 53 coordination numbers. Between like materials the Tauc gap did no better than predicting no change. There were too few cases to judge dielectric constant κ. No formation energy or thermal conductivity was compared.", "properties": {"density": {"bar": "met", "least_change_taken_as_resolved": "10%"}, "Young's modulus": {"bar": "missed, with an error in a change of 20%, against a bar of 13% and 44% for predicting no change", "least_change_taken_as_resolved": "22%"}, "refractive index": {"bar": "missed, with an error in a change of 11%, against a bar of 3.5% and 22% for predicting no change", "least_change_taken_as_resolved": "13%"}, "mean bond length": {"bar": "missed, with an error in a change of 2.7% among films, against a bar of 2% and 22% for predicting no change", "least_change_taken_as_resolved": "4%"}, "mean coordination number": {"bar": "missed, with an error in a change of 13% (15% among films), against a bar of 10% and 69% for predicting no change", "least_change_taken_as_resolved": "17%"}}, "failed": {"Tauc gap, between like materials": "an error in a change of 29%, against a bar of 9% and 24% for predicting no change"}}, "atoms_in_the_cell": {"Ge": 38, "Te": 62}, "density_g_per_cm3": 5.38, "youngs_modulus_gpa": 24.382, "mean_coordination": 2.76, "mean_bond_length_angstrom": 2.682, "formation_energy_ev_per_atom": 0.053, "refractive_index": 4.532, "tauc_gap_ev": 0.472, "bulk_modulus_gpa": 17.869, "shear_modulus_gpa": 9.58, "hse06_gap_between_levels_at_gamma_ev": 0.699, "failures": ["It gave no response to a field. Its ε∞ was very uneven or far too large, as a level in the gap can make it, and is left out."], "structure_from_the_learned_potential": {"cubic_cell_side_angstrom": 14.76, "positions_angstrom": {"Ge": [[6.894, 1.463, 6.343], [9.732, 14.305, 12.983], [5.119, 5.547, 7.673], [8.863, 7.881, 0.724], [1.027, 2.161, 6.746], [8.302, 11.852, 4.324], [10.889, 2.737, 13.076], [7.487, 8.751, 12.333], [13.521, 4.174, 10.967], [8.793, 5.681, 7.732], [5.412, 13.834, 13.418], [11.652, 5.322, 4.549], [8.308, 7.951, 8.898], [2.651, 2.644, 10.603], [14.384, 12.568, 3.492], [10.425, 12.286, 1.785], [7.285, 8.403, 5.336], [1.403, 11.034, 6.153], [13.776, 7.159, 1.334], [12.299, 7.035, 8.35], [11.864, 2.259, 7.093], [3.05, 14.388, 5.329], [1.366, 9.015, 13.995], [10.404, 0.336, 9.072], [5.176, 11.269, 9.977], [1.76, 13.886, 14.508], [1.855, 10.185, 1.448], [5.603, 0.726, 2.351], [9.311, 4.99, 5.371], [9.445, 5.69, 12.151], [1.434, 6.15, 7.832], [5.945, 6.057, 13.876], [1.389, 7.28, 4.184], [13.956, 13.747, 7.301], [2.797, 6.212, 0.953], [0.208, 1.693, 13.126], [12.597, 14.607, 0.343], [4.874, 2.808, 5.208]], "Te": [[0.74, 1.293, 0.903], [6.811, 3.169, 2.95], [5.151, 2.838, 11.594], [14.719, 12.106, 0.133], [8.416, 5.24, 14.684], [8.973, 2.394, 4.734], [2.617, 11.848, 3.989], [8.95, 2.91, 11.41], [2.921, 7.034, 13.242], [5.219, 1.575, 14.078], [4.988, 11.907, 7.458], [3.542, 8.084, 2.604], [6.218, 10.235, 3.921], [6.248, 8.781, 14.645], [2.22, 12.636, 8.041], [10.148, 1.406, 0.426], [12.87, 7.3, 5.78], [0.251, 4.54, 5.983], [12.153, 5.0, 13.266], [11.233, 12.289, 14.043], [3.547, 9.319, 10.551], [7.694, 12.589, 13.739], [3.454, 1.718, 7.514], [10.657, 12.659, 10.295], [13.425, 12.806, 10.25], [6.047, 14.173, 4.718], [5.887, 8.099, 7.643], [13.922, 10.053, 10.401], [0.257, 0.246, 4.957], [3.962, 12.69, 0.508], [3.25, 1.73, 3.371], [4.772, 13.663, 10.899], [0.562, 5.096, 1.68], [7.701, 6.349, 3.817], [12.663, 1.105, 12.019], [8.332, 11.816, 7.21], [1.781, 10.837, 12.142], [10.9, 4.969, 9.142], [14.127, 1.723, 8.672], [11.42, 9.352, 9.15], [11.95, 14.052, 2.974], [11.365, 14.333, 6.634], [9.515, 9.13, 6.458], [11.449, 6.194, 2.068], [7.662, 10.653, 10.468], [3.327, 5.454, 9.608], [1.073, 4.051, 12.499], [13.608, 8.209, 13.707], [4.058, 5.326, 5.34], [14.495, 9.186, 2.885], [1.805, 0.01, 11.958], [6.849, 6.569, 11.047], [13.582, 11.282, 5.874], [4.649, 4.424, 0.991], [2.22, 8.534, 6.543], [7.845, 14.535, 8.422], [14.467, 6.703, 9.847], [10.356, 10.232, 3.328], [7.955, 13.21, 1.891], [12.819, 2.952, 4.492], [6.991, 3.872, 8.406], [9.977, 8.634, 13.019]]}}, "structure_relaxed_by_dft": {"cubic_cell_side_angstrom": 14.879, "positions_angstrom": {"Ge": [[6.375, 1.381, 6.747], [9.441, 14.379, 13.351], [4.932, 5.393, 7.599], [8.768, 7.672, 0.72], [1.41, 2.199, 6.59], [8.615, 11.653, 4.573], [10.943, 2.622, 13.113], [7.46, 8.657, 12.472], [13.439, 4.316, 11.151], [8.69, 5.786, 7.732], [5.389, 14.084, 13.582], [11.784, 5.465, 4.593], [8.046, 7.993, 8.974], [2.671, 2.873, 10.582], [14.778, 12.745, 3.751], [10.765, 12.548, 2.096], [7.377, 8.254, 5.306], [1.61, 11.068, 6.288], [13.676, 7.484, 1.31], [12.206, 7.135, 8.564], [12.138, 2.764, 6.856], [3.224, 14.43, 5.274], [1.276, 9.162, 14.092], [10.567, 0.458, 9.278], [5.328, 11.332, 10.252], [1.65, 14.043, 14.439], [1.728, 10.497, 1.372], [5.982, 0.085, 2.464], [9.401, 5.027, 5.406], [9.316, 5.573, 12.298], [0.591, 5.558, 7.764], [5.768, 5.931, 13.996], [1.265, 7.617, 4.089], [14.364, 14.009, 7.425], [2.657, 6.396, 0.903], [0.173, 1.794, 13.088], [12.769, 14.583, 0.182], [5.211, 2.625, 4.774]], "Te": [[0.636, 1.314, 0.739], [7.181, 2.663, 2.93], [5.071, 3.127, 11.856], [14.705, 12.229, 14.633], [8.24, 5.048, 14.828], [9.074, 2.411, 4.973], [2.868, 11.91, 4.156], [8.948, 2.763, 11.512], [2.851, 7.186, 13.308], [4.88, 1.716, 14.213], [5.138, 11.851, 7.68], [3.405, 8.345, 2.507], [6.441, 10.274, 3.971], [6.213, 8.691, 14.773], [2.482, 12.57, 8.217], [10.313, 1.359, 0.447], [13.269, 7.03, 6.108], [1.193, 4.254, 4.891], [12.03, 4.961, 13.466], [11.062, 12.387, 14.364], [3.615, 9.422, 10.698], [7.499, 12.876, 14.386], [3.655, 1.515, 7.748], [10.949, 12.87, 10.351], [13.704, 12.887, 10.226], [6.051, 14.078, 5.068], [5.728, 7.984, 7.486], [14.077, 10.09, 10.31], [0.424, 0.393, 4.855], [3.819, 12.935, 0.502], [3.522, 1.375, 3.154], [4.839, 13.769, 11.043], [0.318, 5.385, 1.537], [7.707, 6.211, 3.734], [12.76, 1.04, 12.04], [8.762, 11.772, 7.239], [1.732, 10.929, 12.155], [10.719, 5.085, 9.292], [14.435, 2.9, 8.415], [11.521, 9.593, 9.067], [12.553, 14.258, 2.96], [11.871, 0.033, 6.844], [9.668, 8.81, 6.362], [11.36, 6.678, 2.258], [7.771, 10.685, 10.846], [3.055, 5.467, 9.428], [0.948, 4.214, 12.51], [13.595, 8.433, 13.759], [4.126, 5.109, 5.086], [14.481, 9.513, 2.843], [1.816, 0.127, 11.939], [6.733, 6.56, 11.059], [13.878, 11.648, 6.148], [4.496, 4.635, 1.205], [1.989, 8.536, 6.541], [8.171, 14.376, 8.412], [14.32, 6.74, 10.114], [10.671, 10.365, 3.551], [8.764, 13.843, 3.174], [13.238, 3.223, 4.352], [6.91, 3.906, 8.425], [9.946, 8.466, 13.181]]}}, "run_times": ["melt and quench on a learned NEP in LAMMPS, and an anneal on PET-MAD-S 1.6, 6 runs (100 atoms): 1,000 to 1,334 s each on 4 vCPUs (AMD EPYC).", "r²SCAN+rVV10 relaxation in VASP, 4 runs (100 atoms): 1,297 to 2,132 s each on 16 vCPUs (AMD EPYC).", "r²SCAN response to a field in VASP, 2 runs (100 atoms): 1,858 to 4,070 s each on 16 vCPUs (AMD EPYC, Intel Xeon).", "r²SCAN+rVV10 force constants in VASP, 2 runs (100 atoms): 521 to 628 s each on 16 vCPUs (Intel Xeon).", "r²SCAN+rVV10 elastic constants in VASP, 4 runs (100 atoms): 1,036 to 1,435 s each on 16 vCPUs (AMD EPYC, Intel Xeon).", "HSE06 levels in VASP, 3 runs (100 atoms): 159 to 237 s each on 16 vCPUs (AMD EPYC, Intel Xeon).", "r²SCAN optical spectrum in VASP, 3 runs (100 atoms): 404 to 570 s each on 16 vCPUs (AMD EPYC, Intel Xeon).", "r²SCAN response to a field in VASP, with no result: 85 s on 16 vCPUs (Intel Xeon)."]}